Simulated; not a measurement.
{"formula": "IrP3", "space_group": "Im-3", "property": "Seebeck coefficient against doping and temperature", "of": {"carriers": "electrons"}, "method": {"name": "Boltzmann equation at a constant relaxation time, on r²SCAN's bands with spin–orbit coupling", "program": "The DFT code and BoltzTraP2 26.3.1", "known_error": "In our tests on 18 doped crystals with gaps under 1 eV in r²SCAN, it missed 76 measured coefficients by 24 μV/K in the median, and nine in ten by under 100."}, "notes": ["BoltzTraP2 interpolated the bands from 160 k-points that symmetry leaves distinct, and misses further points near the edges by about 1 meV.", "The undoped values hang on the gap, and the coefficient above all on the assumption that electrons and holes have the same relaxation time. At 300 K they hold only for a perfect crystal, since a real one's defects can outnumber so few carriers.", "Each mass is that of one parabolic band with as many electrons and the same conductivity or Seebeck coefficient. Those are of the electrons alone, and count the undoped crystal's own among them.", "While one sign of carrier conducts, the coefficient depends on how the relaxation time changes with energy, and not on its length. The second set of values has scattering in proportion to the density of states, which in doped crystals missed measurements by more, nearly always falling short, and sometimes had the wrong sign.", "Doping only moves the Fermi level in the static crystal's bands, which is crude at 10²¹ per cm³. Phonon drag and polarons are left out, and whether the crystal can be so doped or so heated isn't calculated."], "caution": "Some of these results are doubtful; see the notes after them.", "values": {"net_doping_per_cm3": [1e+18, 1e+19, 1e+20, 1e+21], "seebeck_coefficient_microvolt_per_K": {"300 K": [-643, -447, -253, -81], "600 K": [109, -404, -324, -136], "900 K": [121, 20, -331, -180]}, "seebeck_coefficient_with_scattering_by_density_of_states_microvolt_per_K": {"300 K": [-428, -388, -203, -72], "600 K": [292, 356, -192, -112], "900 K": [181, 215, 232, -120]}, "conductivity_over_relaxation_time_1e18_per_ohm_m_s": {"300 K": [0.03, 0.3, 2.9, 24], "600 K": [0.2, 0.28, 2.4, 21], "900 K": [1.2, 0.96, 2.2, 19]}, "undoped_seebeck_coefficient_microvolt_per_K": {"300 K": 367, "600 K": 185, "900 K": 129}, "undoped_seebeck_coefficient_with_scattering_by_density_of_states_microvolt_per_K": {"300 K": 564, "600 K": 266, "900 K": 177}, "undoped_conductivity_over_relaxation_time_1e18_per_ohm_m_s": {"300 K": 0.0029, "600 K": 0.25, "900 K": 1.2}, "undoped_carriers_of_each_sign_per_cm3": {"300 K": 1.4e+16, "600 K": 1.4e+18, "900 K": 7.9e+18}, "fermi_level_above_the_conduction_band_bottom_eV": {"300 K": [-0.13, -0.07, -0.01, 0.09], "600 K": [-0.28, -0.2, -0.08, 0.07], "900 K": [-0.36, -0.32, -0.17, 0.04]}, "conductivity_mass_in_electron_masses": {"300 K": [0.94, 0.94, 0.97, 1.2], "600 K": [1.2, 1.2, 1.2, 1.4], "900 K": [1.4, 1.4, 1.4, 1.5]}, "seebeck_mass_in_electron_masses": {"300 K": [3.2, 3.2, 3.2, 2.8], "600 K": [2.9, 2.9, 2.9, 2.7], "900 K": [2.8, 2.8, 2.8, 2.7]}, "highest_power_factor_over_relaxation_time_1e10_W_per_m_K2_s": {"300 K": 23, "600 K": 41, "900 K": 61}, "doping_at_that_power_factor_per_cm3": {"300 K": 3e+20, "600 K": 6e+20, "900 K": 1e+21}, "seebeck_coefficient_at_that_power_factor_microvolt_per_K": {"300 K": -163, "600 K": -175, "900 K": -180}, "gap_of_these_bands_eV": 0.36}, "structure": {"cell": {"a": 8.043}, "sites": [["Ir", "8c", 0.25, 0.25, 0.25], ["P", "24g", 0, 0.1392, 0.3542]], "relaxed_in": "r²SCAN", "starting_structure": "a calculated one from the Materials Project"}, "ground_state": {"method": "r²SCAN", "program": "dft", "energy_above_hull_meV_per_atom": 0, "magnetic_order": "none"}, "notes_on_the_results": {"notes": ["The undoped crystal's own electrons and holes change the coefficient by 10 μV/K or more up to 10¹⁹ per cm³ at 600 K and up to 10²⁰ at 900 K, and the second set's often at heavier doping and lower temperature too. Those values, of which some even have their sign reversed, hang on the gap, and on giving electrons and holes the same relaxation time. r²SCAN usually makes a gap too narrow. HSE06 gives these bands a gap of 0.78 eV.", "The bands have a gap of 0.36 eV, against a gap of 0.31 eV without spin–orbit coupling.", "Within 0.3 eV of their bottom, the conduction bands have minima at a point near k = (0.31, 0, 0) (6 valleys) and at H (one valley, shared by 2 bands, 0.22 eV higher). Here k is in the reciprocal axes of the conventional cell. Valleys with a barrier of under 15 meV between them count as one.", "The highest power factor is sought among the dopings of 10¹⁷ to 10²¹ per cm³ that give the coefficient the carriers' own sign, and leave the Fermi level within 0.5 eV of the gap. At 900 K it is still rising at one of those limits.", "The remaining notes are on the crystal's structure and ground state.", "In r²SCAN, a gap as narrow as this crystal's is often half the real one, or less."]}, "run_times": {"this_property": ["r²SCAN+SOC single point with band energies, 4 runs (16 atoms, 5×5×5 k-mesh): from 6 s (bands at 2 k-points) to 34 s (bands at 89 k-points) on 16 vCPUs (AMD EPYC), summing to 79 s.", "BoltzTraP2, band interpolation and Boltzmann transport (16 atoms, 8 bands, 160 irreducible k-points): 6 s on 4 vCPUs (Intel Xeon).", "BoltzTraP2, band interpolation and search for valleys (16 atoms, 8 bands, 160 irreducible k-points): 7 s on 4 vCPUs (Intel Xeon).", "Together these used 22 vCPU-minutes."]}}